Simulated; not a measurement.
{"material": "amorphous La₀.₉Tm₀.₁O₁.₅ on 4H-SiC", "family": "amorphous insulators on GaN and silicon carbide", "design": {"channel": "4H-SiC", "host": "La", "guest": "Tm", "share": 0.1, "nitrogen": 0}, "what": "one periodic stack of partly crystallised La₀.₉Tm₀.₁O₁.₅ and 4H-SiC(0001), with two interfaces", "formula": "La31Tm3C120H24O63Si120", "method": "Quenched from the melt with the learned potential PET-MAD, and partly relaxed in r²SCAN (our DFT code) with the channel's inner planes held. The barriers use this stack's line-up, HSE06 edges for the channel, and dielectric-dependent PBE0 edges for the vibrating glass. The channel is two mirrored halves, whose backs are capped with hydrogen and face each other across a gap.", "check_against_measurements": {"summary": "Barriers for holes were compared with 18 photoemission values from three groups, mostly of simple oxides on GaN. A change of insulator within one group's values was 0.63 eV off, against 1.03 eV for predicting no change, but among the metal oxides alone it was hardly better than predicting no change. Barriers for electrons failed the same check (1.6 eV off, no better than no change), and oxynitrides, the interface's own dipole and the other properties are unchecked.", "properties": {"barrier for holes": {"bar": "missed, with an error in a change of 0.63 eV, where 0.5 was allowed and predicting no change gives 1.03", "least_change_taken_as_resolved": "0.65 eV"}}, "failed": {"barrier for electrons": "an error in a change of 1.63 eV, against a bar of 0.50 and 1.60 for predicting no change"}}, "known_limit": "Against 12 measured cases on GaN and SiC, ten of this method's conduction edges were within about 0.8 eV, as often high as low. MgO's was about 3 eV too low, and that of an oxide of Al and Ti 1.5 eV too high. So a change in the barrier for electrons between insulators was no better than predicting none. Where our DFT code holds a lanthanide's 4f shell in the core, it uses pslibrary's PAW files with an added f projector. That projector was set by agreement with VASP, so a repeat in VASP isn't wholly independent.", "caveats": ["The learned potential treated Tm as Lu. DFT has Tm with its 4f shell in the core, so the edges leave out any 4f levels.", "By our own rule, a cell is partly crystallised if its cations' strongest Bragg peak is over half a perfect crystal's. Glassy ones have 0.15 to 0.4 of it, and some lie between.", "The hybrid's gaps of these glasses can miss those of real films by about 2 eV either way. Silica's is 9.9 eV against a measured 8.9 (Afanas'ev and Stesmans, 2000), and MgO's barriers on GaN are 2.3 eV for holes and 0.1 for electrons, against a measured 1.2 and 2.8 (Supardan and colleagues, 2019)."], "caution": "Some of these results are doubtful; see the notes after them.", "quench_ps": 13.8, "partly_crystallised": true, "strongest_bragg_peak_of_the_cations": 0.576, "barriers_ev": {"electrons": -0.908, "holes": 2.852}, "r2scan_gap_at_one_k_point_ev": 1.701, "largest_force_left_ev_angstrom": 0.315, "structure_from_learned_potential": {"lattice_angstrom": [[9.228, 5.328, 0.0], [-9.228, 5.328, 0.0], [0.0, 0.0, 46.126]], "sites_fractional": [["Si", 0.0068, 0.5022, 0.5921], ["Si", 0.1755, 0.8323, 0.5939], ["Si", 0.0024, 0.9988, 0.5941], ["Si", 0.1602, 0.3254, 0.5932], ["Si", 0.3308, 0.6585, 0.5937], ["Si", 0.331, 0.1659, 0.5951], ["Si", 0.4999, 0.4979, 0.5948], ["Si", 0.6665, 0.836, 0.5962], ["Si", 0.5039, 0.0084, 0.594], ["Si", 0.6711, 0.3383, 0.595], ["Si", 0.8415, 0.6687, 0.5957], ["Si", 0.8334, 0.1728, 0.5943], ["C", 0.1717, 0.6676, 0.579], ["C", 0.3357, 0.0027, 0.5804], ["C", 0.1663, 0.1637, 0.5798], ["C", 0.3321, 0.4941, 0.5804], ["C", 0.4992, 0.834, 0.5819], ["C", 0.5009, 0.3326, 0.5813], ["C", 0.67, 0.6685, 0.5825], ["C", 0.8339, 0.0017, 0.5818], ["C", 0.6686, 0.1714, 0.5801], ["C", 0.8368, 0.5023, 0.5806], ["C", 0.0055, 0.8332, 0.5811], ["C", 0.9999, 0.3328, 0.5792], ["Si", 0.1678, 0.6671, 0.5389], ["Si", 0.3336, 0.0006, 0.5396], ["Si", 0.1667, 0.166, 0.5394], ["Si", 0.333, 0.4988, 0.5396], ["Si", 0.4999, 0.8335, 0.5402], ["Si", 0.5, 0.333, 0.5401], ["Si", 0.6674, 0.6672, 0.5405], ["Si", 0.8331, 0.0002, 0.5402], ["Si", 0.667, 0.1678, 0.5395], ["Si", 0.8334, 0.5004, 0.5397], ["Si", 0.0008, 0.8331, 0.5399], ["Si", 0.9997, 0.3329, 0.539], ["C", 0.1667, 0.5, 0.526], ["C", 0.3333, 0.8333, 0.526], ["C", 0.1667, 1.0, 0.526], ["C", 0.3333, 0.3333, 0.526], ["C", 0.5, 0.6667, 0.526], ["C", 0.5, 0.1667, 0.526], ["C", 0.6667, 0.5, 0.526], ["C", 0.8333, 0.8333, 0.526], ["C", 0.6667, 1.0, 0.526], ["C", 0.8333, 0.3333, 0.526], ["C", 0.0, 0.6667, 0.526], ["C", 0.0, 0.1667, 0.526], ["Si", 0.1667, 0.5, 0.4849], ["Si", 0.3333, 0.8333, 0.4849], ["Si", 0.1667, 1.0, 0.4849], ["Si", 0.3333, 0.3333, 0.4849], ["Si", 0.5, 0.6667, 0.4849], ["Si", 0.5, 0.1667, 0.4849], ["Si", 0.6667, 0.5, 0.4849], ["Si", 0.8333, 0.8333, 0.4849], ["Si", 0.6667, 1.0, 0.4849], ["Si", 0.8333, 0.3333, 0.4849], ["Si", 0.0, 0.6667, 0.4849], ["Si", 0.0, 0.1667, 0.4849], ["C", 0.1667, 0.6667, 0.4713], ["C", 0.3333, 0.0, 0.4713], ["C", 0.1667, 0.1667, 0.4713], ["C", 0.3333, 0.5, 0.4713], ["C", 0.5, 0.8333, 0.4713], ["C", 0.5, 0.3333, 0.4713], ["C", 0.6667, 0.6667, 0.4713], ["C", 0.8333, 0.0, 0.4713], ["C", 0.6667, 0.1667, 0.4713], ["C", 0.8333, 0.5, 0.4713], ["C", 0.0, 0.8333, 0.4713], ["C", 0.0, 0.3333, 0.4713], ["Si", 0.1667, 0.6667, 0.4303], ["Si", 0.3333, 0.0, 0.4303], ["Si", 0.1667, 0.1667, 0.4303], ["Si", 0.3333, 0.5, 0.4303], ["Si", 0.5, 0.8333, 0.4303], ["Si", 0.5, 0.3333, 0.4303], ["Si", 0.6667, 0.6667, 0.4303], ["Si", 0.8333, 0.0, 0.4303], ["Si", 0.6667, 0.1667, 0.4303], ["Si", 0.8333, 0.5, 0.4303], ["Si", 0.0, 0.8333, 0.4303], ["Si", 0.0, 0.3333, 0.4303], ["C", 1.0, 0.5, 0.4168], ["C", 0.1667, 0.8333, 0.4168], ["C", 0.0, 0.0, 0.4168], ["C", 0.1667, 0.3333, 0.4168], ["C", 0.3333, 0.6667, 0.4168], ["C", 0.3333, 0.1667, 0.4168], ["C", 0.5, 0.5, 0.4168], ["C", 0.6667, 0.8333, 0.4168], ["C", 0.5, 1.0, 0.4168], ["C", 0.6667, 0.3333, 0.4168], ["C", 0.8333, 0.6667, 0.4168], ["C", 0.8333, 0.1667, 0.4168], ["Si", 1.0, 0.5, 0.3758], ["Si", 0.1667, 0.8333, 0.3758], ["Si", 0.0, 0.0, 0.3758], ["Si", 0.1667, 0.3333, 0.3758], ["Si", 0.3333, 0.6667, 0.3758], ["Si", 0.3333, 0.1667, 0.3758], ["Si", 0.5, 0.5, 0.3758], ["Si", 0.6667, 0.8333, 0.3758], ["Si", 0.5, 1.0, 0.3758], ["Si", 0.6667, 0.3333, 0.3758], ["Si", 0.8333, 0.6667, 0.3758], ["Si", 0.8333, 0.1667, 0.3758], ["C", 0.1667, 0.6667, 0.3621], ["C", 0.3333, 0.0, 0.3621], ["C", 0.1667, 0.1667, 0.3621], ["C", 0.3333, 0.5, 0.3621], ["C", 0.5, 0.8333, 0.3621], ["C", 0.5, 0.3333, 0.3621], ["C", 0.6667, 0.6667, 0.3621], ["C", 0.8333, 0.0, 0.3621], ["C", 0.6667, 0.1667, 0.3621], ["C", 0.8333, 0.5, 0.3621], ["C", 0.0, 0.8333, 0.3621], ["C", 0.0, 0.3333, 0.3621], ["H", 0.1667, 0.6667, 0.3389], ["H", 0.3333, 0.0, 0.3389], ["H", 0.1667, 0.1667, 0.3389], ["H", 0.3333, 0.5, 0.3389], ["H", 0.5, 0.8333, 0.3389], ["H", 0.5, 0.3333, 0.3389], ["H", 0.6667, 0.6667, 0.3389], ["H", 0.8333, 0.0, 0.3389], ["H", 0.6667, 0.1667, 0.3389], ["H", 0.8333, 0.5, 0.3389], ["H", 0.0, 0.8333, 0.3389], ["H", 0.0, 0.3333, 0.3389], ["Si", 0.9949, 0.4966, 0.9988], ["Si", 0.1698, 0.8369, 0.9997], ["Si", 0.0028, 0.0014, 0.9991], ["Si", 0.1599, 0.3289, 0.0006], ["Si", 0.3276, 0.6628, 0.9998], ["Si", 0.3336, 0.1715, 0.9998], ["Si", 0.4944, 0.5003, 0.0016], ["Si", 0.6618, 0.832, 0.9983], ["Si", 0.5032, 0.009, 0.9989], ["Si", 0.6638, 0.3403, 0.0008], ["Si", 0.8345, 0.6708, 0.0], ["Si", 0.8335, 0.1648, 0.9994], ["C", 0.1628, 0.6656, 0.0128], ["C", 0.3351, 0.0039, 0.0132], ["C", 0.1655, 0.166, 0.0141], ["C", 0.3281, 0.4986, 0.0143], ["C", 0.4968, 0.8351, 0.0122], ["C", 0.4978, 0.3357, 0.0146], ["C", 0.6653, 0.668, 0.0132], ["C", 0.8318, 0.9973, 0.0127], ["C", 0.669, 0.1723, 0.0129], ["C", 0.8329, 0.5034, 0.0136], ["C", 0.0018, 0.8351, 0.0132], ["C", 0.9958, 0.3325, 0.0138], ["Si", 0.1658, 0.6663, 0.0541], ["Si", 0.3337, 0.0006, 0.0543], ["Si", 0.1663, 0.1662, 0.0546], ["Si", 0.3322, 0.4997, 0.0548], ["Si", 0.4995, 0.8338, 0.0539], ["Si", 0.4994, 0.3335, 0.055], ["Si", 0.6668, 0.6673, 0.0544], ["Si", 0.8331, 0.9994, 0.054], ["Si", 0.6672, 0.1676, 0.0542], ["Si", 0.8336, 0.5007, 0.0545], ["Si", 0.0005, 0.8338, 0.0544], ["Si", 0.999, 0.3332, 0.0545], ["C", 0.1667, 0.5, 0.0681], ["C", 0.3333, 0.8333, 0.0681], ["C", 0.1667, 1.0, 0.0681], ["C", 0.3333, 0.3333, 0.0681], ["C", 0.5, 0.6667, 0.0681], ["C", 0.5, 0.1667, 0.0681], ["C", 0.6667, 0.5, 0.0681], ["C", 0.8333, 0.8333, 0.0681], ["C", 0.6667, 1.0, 0.0681], ["C", 0.8333, 0.3333, 0.0681], ["C", 0.0, 0.6667, 0.0681], ["C", 0.0, 0.1667, 0.0681], ["Si", 0.1667, 0.5, 0.1092], ["Si", 0.3333, 0.8333, 0.1092], ["Si", 0.1667, 1.0, 0.1092], ["Si", 0.3333, 0.3333, 0.1092], ["Si", 0.5, 0.6667, 0.1092], ["Si", 0.5, 0.1667, 0.1092], ["Si", 0.6667, 0.5, 0.1092], ["Si", 0.8333, 0.8333, 0.1092], ["Si", 0.6667, 1.0, 0.1092], ["Si", 0.8333, 0.3333, 0.1092], ["Si", 0.0, 0.6667, 0.1092], ["Si", 0.0, 0.1667, 0.1092], ["C", 0.1667, 0.6667, 0.1228], ["C", 0.3333, 0.0, 0.1228], ["C", 0.1667, 0.1667, 0.1228], ["C", 0.3333, 0.5, 0.1228], ["C", 0.5, 0.8333, 0.1228], ["C", 0.5, 0.3333, 0.1228], ["C", 0.6667, 0.6667, 0.1228], ["C", 0.8333, 0.0, 0.1228], ["C", 0.6667, 0.1667, 0.1228], ["C", 0.8333, 0.5, 0.1228], ["C", 0.0, 0.8333, 0.1228], ["C", 0.0, 0.3333, 0.1228], ["Si", 0.1667, 0.6667, 0.1638], ["Si", 0.3333, 0.0, 0.1638], ["Si", 0.1667, 0.1667, 0.1638], ["Si", 0.3333, 0.5, 0.1638], ["Si", 0.5, 0.8333, 0.1638], ["Si", 0.5, 0.3333, 0.1638], ["Si", 0.6667, 0.6667, 0.1638], ["Si", 0.8333, 0.0, 0.1638], ["Si", 0.6667, 0.1667, 0.1638], ["Si", 0.8333, 0.5, 0.1638], ["Si", 0.0, 0.8333, 0.1638], ["Si", 0.0, 0.3333, 0.1638], ["C", 1.0, 0.5, 0.1773], ["C", 0.1667, 0.8333, 0.1773], ["C", 0.0, 0.0, 0.1773], ["C", 0.1667, 0.3333, 0.1773], ["C", 0.3333, 0.6667, 0.1773], ["C", 0.3333, 0.1667, 0.1773], ["C", 0.5, 0.5, 0.1773], ["C", 0.6667, 0.8333, 0.1773], ["C", 0.5, 1.0, 0.1773], ["C", 0.6667, 0.3333, 0.1773], ["C", 0.8333, 0.6667, 0.1773], ["C", 0.8333, 0.1667, 0.1773], ["Si", 1.0, 0.5, 0.2183], ["Si", 0.1667, 0.8333, 0.2183], ["Si", 0.0, 0.0, 0.2183], ["Si", 0.1667, 0.3333, 0.2183], ["Si", 0.3333, 0.6667, 0.2183], ["Si", 0.3333, 0.1667, 0.2183], ["Si", 0.5, 0.5, 0.2183], ["Si", 0.6667, 0.8333, 0.2183], ["Si", 0.5, 1.0, 0.2183], ["Si", 0.6667, 0.3333, 0.2183], ["Si", 0.8333, 0.6667, 0.2183], ["Si", 0.8333, 0.1667, 0.2183], ["C", 0.1667, 0.6667, 0.232], ["C", 0.3333, 0.0, 0.232], ["C", 0.1667, 0.1667, 0.232], ["C", 0.3333, 0.5, 0.232], ["C", 0.5, 0.8333, 0.232], ["C", 0.5, 0.3333, 0.232], ["C", 0.6667, 0.6667, 0.232], ["C", 0.8333, 0.0, 0.232], ["C", 0.6667, 0.1667, 0.232], ["C", 0.8333, 0.5, 0.232], ["C", 0.0, 0.8333, 0.232], ["C", 0.0, 0.3333, 0.232], ["H", 0.1667, 0.6667, 0.2552], ["H", 0.3333, 0.0, 0.2552], ["H", 0.1667, 0.1667, 0.2552], ["H", 0.3333, 0.5, 0.2552], ["H", 0.5, 0.8333, 0.2552], ["H", 0.5, 0.3333, 0.2552], ["H", 0.6667, 0.6667, 0.2552], ["H", 0.8333, 0.0, 0.2552], ["H", 0.6667, 0.1667, 0.2552], ["H", 0.8333, 0.5, 0.2552], ["H", 0.0, 0.8333, 0.2552], ["H", 0.0, 0.3333, 0.2552], ["O", 0.4761, 0.6105, 0.7836], ["O", 0.5884, 0.8676, 0.8962], ["La", 0.7503, 0.4597, 0.7314], ["O", 0.8318, 0.152, 0.9639], ["La", 0.1399, 0.9313, 0.7989], ["O", 0.5492, 0.2412, 0.7479], ["O", 0.3172, 0.6487, 0.9642], ["O", 0.7166, 0.6625, 0.8523], ["O", 0.1678, 0.2223, 0.9021], ["O", 0.7531, 0.466, 0.7833], ["O", 0.0217, 0.7532, 0.8384], ["O", 0.4577, 0.3752, 0.6954], ["La", 0.294, 0.4302, 0.6627], ["O", 0.5109, 0.0286, 0.6294], ["O", 0.8367, 0.675, 0.9638], ["La", 0.9291, 0.1102, 0.6616], ["O", 0.4652, 0.6666, 0.684], ["La", 0.9054, 0.8975, 0.7323], ["O", 0.6795, 0.3497, 0.6307], ["La", 0.6103, 0.0535, 0.8615], ["O", 0.2746, 0.5983, 0.8962], ["O", 0.6303, 0.8643, 0.8277], ["La", 0.2959, 0.4474, 0.9326], ["O", 0.3236, 0.6369, 0.6291], ["O", 0.9711, 0.6651, 0.6962], ["O", 0.1695, 0.7324, 0.7841], ["O", 0.7026, 0.6528, 0.7388], ["O", 0.8307, 0.1891, 0.6294], ["O", 0.0274, 0.5107, 0.6265], ["La", 0.9798, 0.4988, 0.7982], ["O", 0.9798, 0.4877, 0.9632], ["O", 0.2351, 0.8528, 0.905], ["O", 0.9525, 0.862, 0.906], ["Tm", 0.5611, 0.2517, 0.7959], ["O", 0.713, 0.2589, 0.6976], ["La", 0.1713, 0.7411, 0.7318], ["O", 0.2671, 0.3751, 0.7488], ["O", 0.1381, 0.3, 0.6282], ["O", 0.597, 0.0591, 0.7843], ["La", 0.8982, 0.4462, 0.664], ["La", 0.6316, 0.4044, 0.868], ["O", 0.5168, 0.0298, 0.9633], ["La", 0.423, 0.8004, 0.7969], ["La", 0.6952, 0.6451, 0.8002], ["O", 0.318, 0.1689, 0.7871], ["La", 0.2072, 0.0486, 0.9284], ["O", 0.848, 0.1669, 0.8934], ["O", 0.0216, 0.3036, 0.7952], ["O", 0.8971, 0.8825, 0.7865], ["O", 0.3377, 0.1823, 0.9647], ["La", 0.4178, 0.8374, 0.933], ["O", 0.4858, 0.5007, 0.9662], ["La", 0.0139, 0.6694, 0.9318], ["O", 0.0111, 0.9996, 0.9635], ["Tm", 0.9161, 0.8449, 0.8615], ["O", 0.6587, 0.8386, 0.6322], ["Tm", 0.653, 0.5251, 0.9394], ["O", 0.1964, 0.8286, 0.6292], ["O", 0.0052, 0.9943, 0.6297], ["O", 0.5108, 0.4067, 0.8222], ["O", 0.2748, 0.5748, 0.832], ["O", 0.1351, 0.927, 0.7462], ["La", 0.0507, 0.2589, 0.8689], ["O", 0.793, 0.486, 0.9097], ["O", 0.8564, 0.8768, 0.6829], ["La", 0.5014, 0.6634, 0.8676], ["O", 0.7035, 0.2735, 0.834], ["O", 0.3363, 0.965, 0.6916], ["O", 0.3234, 0.1631, 0.6306], ["O", 0.6573, 0.3589, 0.9652], ["O", 0.8576, 0.6749, 0.6315], ["La", 0.8323, 0.9734, 0.931], ["O", 0.1789, 0.8435, 0.9639], ["La", 0.0277, 0.2971, 0.7335], ["La", 0.3069, 0.1809, 0.7326], ["O", 0.4195, 0.7995, 0.742], ["O", 0.0592, 0.3724, 0.6858], ["O", 0.9838, 0.0531, 0.8424], ["O", 0.1445, 0.3159, 0.966], ["La", 0.4658, 0.5993, 0.7322], ["O", 0.6522, 0.8274, 0.9625], ["O", 0.3741, 0.9201, 0.8366], ["O", 0.5216, 0.5057, 0.9018], ["La", 0.0813, 0.8786, 0.6638], ["O", 0.5617, 0.1842, 0.8944], ["O", 0.4958, 0.4951, 0.6304], ["La", 0.5946, 0.0552, 0.7337], ["La", 0.2947, 0.3855, 0.8008], ["La", 0.4189, 0.8315, 0.6577], ["O", 0.8209, 0.0641, 0.7451], ["La", 0.7392, 0.2544, 0.9323], ["O", 0.0886, 0.1285, 0.7075], ["La", 0.2065, 0.7305, 0.8621], ["La", 0.4986, 0.2089, 0.6637], ["O", 0.9848, 0.4915, 0.7475], ["La", 0.8251, 0.0531, 0.7993], ["La", 0.6771, 0.6695, 0.6619]]}, "structure_after_r2scan": {"lattice_angstrom": [[9.228, 5.328, 0.0], [-9.228, 5.328, 0.0], [0.0, 0.0, 46.126]], "sites_fractional": [["Si", 0.005, 0.5036, 0.5923], ["Si", 0.1766, 0.8326, 0.5935], ["Si", 0.004, 0.9972, 0.5938], ["Si", 0.1586, 0.3242, 0.5927], ["Si", 0.3285, 0.6556, 0.5934], ["Si", 0.3321, 0.1671, 0.5949], ["Si", 0.4981, 0.4961, 0.5936], ["Si", 0.6657, 0.8338, 0.5963], ["Si", 0.5031, 0.0057, 0.5938], ["Si", 0.6701, 0.3368, 0.5949], ["Si", 0.8394, 0.6672, 0.5947], ["Si", 0.8336, 0.172, 0.5945], ["C", 0.1708, 0.6668, 0.579], ["C", 0.3364, 0.0031, 0.5805], ["C", 0.1664, 0.163, 0.5797], ["C", 0.3307, 0.4927, 0.5799], ["C", 0.4985, 0.8319, 0.5822], ["C", 0.5014, 0.3322, 0.5809], ["C", 0.6687, 0.6675, 0.5822], ["C", 0.8344, 0.0007, 0.5825], ["C", 0.6684, 0.1696, 0.5804], ["C", 0.835, 0.501, 0.5805], ["C", 0.0052, 0.8318, 0.5808], ["C", 0.9988, 0.3337, 0.5795], ["Si", 0.1675, 0.6668, 0.5389], ["Si", 0.3338, 0.0008, 0.5396], ["Si", 0.1668, 0.1657, 0.5393], ["Si", 0.3324, 0.4982, 0.5393], ["Si", 0.4995, 0.833, 0.5402], ["Si", 0.5001, 0.3326, 0.5398], ["Si", 0.6672, 0.667, 0.5402], ["Si", 0.8333, 0.0001, 0.5403], ["Si", 0.667, 0.1675, 0.5396], ["Si", 0.8331, 0.4999, 0.5396], ["Si", 0.0011, 0.8328, 0.5397], ["Si", 0.9994, 0.3331, 0.5392], ["C", 0.1667, 0.5, 0.526], ["C", 0.3333, 0.8333, 0.526], ["C", 0.1667, 1.0, 0.526], ["C", 0.3333, 0.3333, 0.526], ["C", 0.5, 0.6667, 0.526], ["C", 0.5, 0.1667, 0.526], ["C", 0.6667, 0.5, 0.526], ["C", 0.8333, 0.8333, 0.526], ["C", 0.6667, 1.0, 0.526], ["C", 0.8333, 0.3333, 0.526], ["C", 0.0, 0.6667, 0.526], ["C", 0.0, 0.1667, 0.526], ["Si", 0.1667, 0.5, 0.4849], ["Si", 0.3333, 0.8333, 0.4849], ["Si", 0.1667, 1.0, 0.4849], ["Si", 0.3333, 0.3333, 0.4849], ["Si", 0.5, 0.6667, 0.4849], ["Si", 0.5, 0.1667, 0.4849], ["Si", 0.6667, 0.5, 0.4849], ["Si", 0.8333, 0.8333, 0.4849], ["Si", 0.6667, 1.0, 0.4849], ["Si", 0.8333, 0.3333, 0.4849], ["Si", 0.0, 0.6667, 0.4849], ["Si", 0.0, 0.1667, 0.4849], ["C", 0.1667, 0.6667, 0.4713], ["C", 0.3333, 0.0, 0.4713], ["C", 0.1667, 0.1667, 0.4713], ["C", 0.3333, 0.5, 0.4713], ["C", 0.5, 0.8333, 0.4713], ["C", 0.5, 0.3333, 0.4713], ["C", 0.6667, 0.6667, 0.4713], ["C", 0.8333, 0.0, 0.4713], ["C", 0.6667, 0.1667, 0.4713], ["C", 0.8333, 0.5, 0.4713], ["C", 0.0, 0.8333, 0.4713], ["C", 0.0, 0.3333, 0.4713], ["Si", 0.1667, 0.6667, 0.4303], ["Si", 0.3333, 0.0, 0.4303], ["Si", 0.1667, 0.1667, 0.4303], ["Si", 0.3333, 0.5, 0.4303], ["Si", 0.5, 0.8333, 0.4303], ["Si", 0.5, 0.3333, 0.4303], ["Si", 0.6667, 0.6667, 0.4303], ["Si", 0.8333, 0.0, 0.4303], ["Si", 0.6667, 0.1667, 0.4303], ["Si", 0.8333, 0.5, 0.4303], ["Si", 0.0, 0.8333, 0.4303], ["Si", 0.0, 0.3333, 0.4303], ["C", 1.0, 0.5, 0.4168], ["C", 0.1667, 0.8333, 0.4168], ["C", 0.0, 0.0, 0.4168], ["C", 0.1667, 0.3333, 0.4168], ["C", 0.3333, 0.6667, 0.4168], ["C", 0.3333, 0.1667, 0.4168], ["C", 0.5, 0.5, 0.4168], ["C", 0.6667, 0.8333, 0.4168], ["C", 0.5, 1.0, 0.4168], ["C", 0.6667, 0.3333, 0.4168], ["C", 0.8333, 0.6667, 0.4168], ["C", 0.8333, 0.1667, 0.4168], ["Si", 1.0, 0.5, 0.3758], ["Si", 0.1667, 0.8333, 0.3758], ["Si", 0.0, 0.0, 0.3758], ["Si", 0.1667, 0.3333, 0.3758], ["Si", 0.3333, 0.6667, 0.3758], ["Si", 0.3333, 0.1667, 0.3758], ["Si", 0.5, 0.5, 0.3758], ["Si", 0.6667, 0.8333, 0.3758], ["Si", 0.5, 1.0, 0.3758], ["Si", 0.6667, 0.3333, 0.3758], ["Si", 0.8333, 0.6667, 0.3758], ["Si", 0.8333, 0.1667, 0.3758], ["C", 0.1667, 0.6667, 0.3621], ["C", 0.3333, 0.0, 0.3621], ["C", 0.1667, 0.1667, 0.3621], ["C", 0.3333, 0.5, 0.3621], ["C", 0.5, 0.8333, 0.3621], ["C", 0.5, 0.3333, 0.3621], ["C", 0.6667, 0.6667, 0.3621], ["C", 0.8333, 0.0, 0.3621], ["C", 0.6667, 0.1667, 0.3621], ["C", 0.8333, 0.5, 0.3621], ["C", 0.0, 0.8333, 0.3621], ["C", 0.0, 0.3333, 0.3621], ["H", 0.1667, 0.6667, 0.3389], ["H", 0.3333, 0.0, 0.3389], ["H", 0.1667, 0.1667, 0.3389], ["H", 0.3333, 0.5, 0.3389], ["H", 0.5, 0.8333, 0.3389], ["H", 0.5, 0.3333, 0.3389], ["H", 0.6667, 0.6667, 0.3389], ["H", 0.8333, 0.0, 0.3389], ["H", 0.6667, 0.1667, 0.3389], ["H", 0.8333, 0.5, 0.3389], ["H", 0.0, 0.8333, 0.3389], ["H", 0.0, 0.3333, 0.3389], ["Si", 0.9935, 0.4939, 0.9996], ["Si", 0.1686, 0.8355, 0.0004], ["Si", 0.0046, 0.0009, 0.9998], ["Si", 0.1588, 0.3282, 0.0012], ["Si", 0.3264, 0.6604, 0.9998], ["Si", 0.3327, 0.1717, 0.9998], ["Si", 0.4956, 0.5002, 0.0016], ["Si", 0.6628, 0.8315, 0.9984], ["Si", 0.501, 0.0067, 0.9987], ["Si", 0.6633, 0.34, 0.001], ["Si", 0.8353, 0.6702, 0.0006], ["Si", 0.8336, 0.1636, 0.9999], ["C", 0.1626, 0.6642, 0.0129], ["C", 0.3345, 0.0037, 0.013], ["C", 0.166, 0.1663, 0.0144], ["C", 0.3287, 0.4978, 0.0141], ["C", 0.4965, 0.8339, 0.0118], ["C", 0.4972, 0.335, 0.0146], ["C", 0.6657, 0.6678, 0.0132], ["C", 0.8324, 0.9965, 0.0128], ["C", 0.6676, 0.1708, 0.0126], ["C", 0.8324, 0.5023, 0.014], ["C", 0.0017, 0.8344, 0.0138], ["C", 0.9953, 0.3312, 0.0144], ["Si", 0.1656, 0.6658, 0.0542], ["Si", 0.3337, 0.0008, 0.0542], ["Si", 0.1665, 0.1662, 0.0547], ["Si", 0.3322, 0.4994, 0.0548], ["Si", 0.4992, 0.8335, 0.0538], ["Si", 0.4991, 0.3332, 0.055], ["Si", 0.6667, 0.6672, 0.0544], ["Si", 0.8333, 0.999, 0.0541], ["Si", 0.6669, 0.1675, 0.0541], ["Si", 0.8333, 0.5004, 0.0547], ["Si", 0.0003, 0.8335, 0.0546], ["Si", 0.9988, 0.3328, 0.0548], ["C", 0.1667, 0.5, 0.0681], ["C", 0.3333, 0.8333, 0.0681], ["C", 0.1667, 1.0, 0.0681], ["C", 0.3333, 0.3333, 0.0681], ["C", 0.5, 0.6667, 0.0681], ["C", 0.5, 0.1667, 0.0681], ["C", 0.6667, 0.5, 0.0681], ["C", 0.8333, 0.8333, 0.0681], ["C", 0.6667, 1.0, 0.0681], ["C", 0.8333, 0.3333, 0.0681], ["C", 0.0, 0.6667, 0.0681], ["C", 0.0, 0.1667, 0.0681], ["Si", 0.1667, 0.5, 0.1092], ["Si", 0.3333, 0.8333, 0.1092], ["Si", 0.1667, 1.0, 0.1092], ["Si", 0.3333, 0.3333, 0.1092], ["Si", 0.5, 0.6667, 0.1092], ["Si", 0.5, 0.1667, 0.1092], ["Si", 0.6667, 0.5, 0.1092], ["Si", 0.8333, 0.8333, 0.1092], ["Si", 0.6667, 1.0, 0.1092], ["Si", 0.8333, 0.3333, 0.1092], ["Si", 0.0, 0.6667, 0.1092], ["Si", 0.0, 0.1667, 0.1092], ["C", 0.1667, 0.6667, 0.1228], ["C", 0.3333, 0.0, 0.1228], ["C", 0.1667, 0.1667, 0.1228], ["C", 0.3333, 0.5, 0.1228], ["C", 0.5, 0.8333, 0.1228], ["C", 0.5, 0.3333, 0.1228], ["C", 0.6667, 0.6667, 0.1228], ["C", 0.8333, 0.0, 0.1228], ["C", 0.6667, 0.1667, 0.1228], ["C", 0.8333, 0.5, 0.1228], ["C", 0.0, 0.8333, 0.1228], ["C", 0.0, 0.3333, 0.1228], ["Si", 0.1667, 0.6667, 0.1638], ["Si", 0.3333, 0.0, 0.1638], ["Si", 0.1667, 0.1667, 0.1638], ["Si", 0.3333, 0.5, 0.1638], ["Si", 0.5, 0.8333, 0.1638], ["Si", 0.5, 0.3333, 0.1638], ["Si", 0.6667, 0.6667, 0.1638], ["Si", 0.8333, 0.0, 0.1638], ["Si", 0.6667, 0.1667, 0.1638], ["Si", 0.8333, 0.5, 0.1638], ["Si", 0.0, 0.8333, 0.1638], ["Si", 0.0, 0.3333, 0.1638], ["C", 1.0, 0.5, 0.1773], ["C", 0.1667, 0.8333, 0.1773], ["C", 0.0, 0.0, 0.1773], ["C", 0.1667, 0.3333, 0.1773], ["C", 0.3333, 0.6667, 0.1773], ["C", 0.3333, 0.1667, 0.1773], ["C", 0.5, 0.5, 0.1773], ["C", 0.6667, 0.8333, 0.1773], ["C", 0.5, 1.0, 0.1773], ["C", 0.6667, 0.3333, 0.1773], ["C", 0.8333, 0.6667, 0.1773], ["C", 0.8333, 0.1667, 0.1773], ["Si", 1.0, 0.5, 0.2183], ["Si", 0.1667, 0.8333, 0.2183], ["Si", 0.0, 0.0, 0.2183], ["Si", 0.1667, 0.3333, 0.2183], ["Si", 0.3333, 0.6667, 0.2183], ["Si", 0.3333, 0.1667, 0.2183], ["Si", 0.5, 0.5, 0.2183], ["Si", 0.6667, 0.8333, 0.2183], ["Si", 0.5, 1.0, 0.2183], ["Si", 0.6667, 0.3333, 0.2183], ["Si", 0.8333, 0.6667, 0.2183], ["Si", 0.8333, 0.1667, 0.2183], ["C", 0.1667, 0.6667, 0.232], ["C", 0.3333, 0.0, 0.232], ["C", 0.1667, 0.1667, 0.232], ["C", 0.3333, 0.5, 0.232], ["C", 0.5, 0.8333, 0.232], ["C", 0.5, 0.3333, 0.232], ["C", 0.6667, 0.6667, 0.232], ["C", 0.8333, 0.0, 0.232], ["C", 0.6667, 0.1667, 0.232], ["C", 0.8333, 0.5, 0.232], ["C", 0.0, 0.8333, 0.232], ["C", 0.0, 0.3333, 0.232], ["H", 0.1667, 0.6667, 0.2552], ["H", 0.3333, 0.0, 0.2552], ["H", 0.1667, 0.1667, 0.2552], ["H", 0.3333, 0.5, 0.2552], ["H", 0.5, 0.8333, 0.2552], ["H", 0.5, 0.3333, 0.2552], ["H", 0.6667, 0.6667, 0.2552], ["H", 0.8333, 0.0, 0.2552], ["H", 0.6667, 0.1667, 0.2552], ["H", 0.8333, 0.5, 0.2552], ["H", 0.0, 0.8333, 0.2552], ["H", 0.0, 0.3333, 0.2552], ["O", 0.4463, 0.5692, 0.7852], ["O", 0.6246, 0.8527, 0.897], ["La", 0.7464, 0.4345, 0.7319], ["O", 0.8314, 0.149, 0.9644], ["La", 0.1247, 0.9002, 0.7966], ["O", 0.5448, 0.2169, 0.7482], ["O", 0.3152, 0.6424, 0.964], ["O", 0.7254, 0.6371, 0.8523], ["O", 0.1741, 0.2075, 0.9023], ["O", 0.7508, 0.4411, 0.7835], ["O", 0.0566, 0.795, 0.8426], ["O", 0.4615, 0.3599, 0.6954], ["La", 0.2897, 0.4057, 0.6616], ["O", 0.5102, 0.0209, 0.6296], ["O", 0.8415, 0.6757, 0.9645], ["La", 0.9212, 0.086, 0.6603], ["O", 0.4551, 0.6441, 0.6842], ["La", 0.8939, 0.8659, 0.731], ["O", 0.6774, 0.3462, 0.631], ["La", 0.6404, 0.0472, 0.8645], ["O", 0.2828, 0.5738, 0.8951], ["O", 0.6401, 0.8115, 0.8208], ["La", 0.2961, 0.4245, 0.9337], ["O", 0.318, 0.6287, 0.6288], ["O", 0.9554, 0.6333, 0.6963], ["O", 0.1639, 0.7029, 0.786], ["O", 0.6902, 0.6243, 0.7399], ["O", 0.832, 0.1866, 0.6302], ["O", 0.0202, 0.5203, 0.627], ["La", 0.977, 0.4524, 0.7986], ["O", 0.975, 0.4797, 0.9641], ["O", 0.2427, 0.8284, 0.9069], ["O", 0.9611, 0.857, 0.9065], ["Tm", 0.5601, 0.2293, 0.796], ["O", 0.7135, 0.2303, 0.6983], ["La", 0.1614, 0.7047, 0.7327], ["O", 0.26, 0.3375, 0.7476], ["O", 0.1316, 0.2952, 0.6275], ["O", 0.5772, 0.0248, 0.7858], ["La", 0.8943, 0.4107, 0.6633], ["La", 0.6323, 0.388, 0.8685], ["O", 0.5116, 0.0236, 0.9627], ["La", 0.421, 0.7735, 0.7969], ["La", 0.6808, 0.618, 0.8007], ["O", 0.3079, 0.1368, 0.7868], ["La", 0.2181, 0.0347, 0.929], ["O", 0.8495, 0.1673, 0.8964], ["O", 0.0114, 0.2607, 0.7857], ["O", 0.8936, 0.8565, 0.7851], ["O", 0.336, 0.1856, 0.9643], ["La", 0.4361, 0.8263, 0.9339], ["O", 0.4918, 0.5032, 0.966], ["La", 0.018, 0.6618, 0.9337], ["O", 0.0202, 0.9999, 0.9643], ["Tm", 0.9102, 0.8436, 0.8623], ["O", 0.6578, 0.833, 0.6326], ["Tm", 0.6605, 0.5299, 0.9392], ["O", 0.201, 0.8318, 0.629], ["O", 0.0107, 0.988, 0.6296], ["O", 0.5018, 0.3746, 0.8222], ["O", 0.16, 0.465, 0.8334], ["O", 0.1258, 0.8929, 0.744], ["La", 0.0602, 0.2653, 0.8704], ["O", 0.7957, 0.4781, 0.9094], ["O", 0.8411, 0.8517, 0.682], ["La", 0.509, 0.6546, 0.8685], ["O", 0.7118, 0.252, 0.8333], ["O", 0.3674, 0.9651, 0.695], ["O", 0.3293, 0.172, 0.6306], ["O", 0.6566, 0.3613, 0.9655], ["O", 0.8533, 0.674, 0.6308], ["La", 0.8485, 0.977, 0.9323], ["O", 0.1764, 0.8402, 0.9647], ["La", 0.0158, 0.2611, 0.7325], ["La", 0.3007, 0.1478, 0.7308], ["O", 0.4067, 0.7648, 0.7428], ["O", 0.0604, 0.3488, 0.6849], ["O", 0.9576, 0.0515, 0.8424], ["O", 0.139, 0.3143, 0.9666], ["La", 0.4541, 0.5653, 0.7321], ["O", 0.6556, 0.8271, 0.9625], ["O", 0.4107, 0.8244, 0.8474], ["O", 0.5219, 0.4877, 0.9009], ["La", 0.0552, 0.8378, 0.6618], ["O", 0.5635, 0.1619, 0.8936], ["O", 0.4898, 0.4898, 0.6292], ["La", 0.5782, 0.0254, 0.7324], ["La", 0.2726, 0.3385, 0.7999], ["La", 0.4232, 0.8176, 0.6567], ["O", 0.8035, 0.0266, 0.7428], ["La", 0.737, 0.2499, 0.9343], ["O", 0.0822, 0.0959, 0.706], ["La", 0.1914, 0.6955, 0.8653], ["La", 0.4966, 0.1909, 0.6629], ["O", 0.9827, 0.4637, 0.7464], ["La", 0.8172, 0.0247, 0.7981], ["La", 0.664, 0.6431, 0.6611]]}, "definitions": "The barrier for holes is the channel's valence edge less the insulator's, and that for electrons is the insulator's conduction edge less the channel's. By our own rule, the glass's valence edge passes over one filled level for every 20 anions, which in oxides usually puts it 0.2 to 0.7 eV under the highest, and with nitrogen can put it further. Its conduction edge passes over up to as many empty levels that are spread over fewer than ten atoms.", "notes_on_the_results": {"caveats": ["Half or more of this design's stacks partly crystallised, so its mean barriers aren't those of a wholly amorphous insulator."]}, "run_times": ["r²SCAN and HSE06 on the channel's crystal in our DFT code (8 atoms): 8 s on 16 vCPUs (Intel Xeon).", "melt, quench and vibrations of the glass with PET-MAD, 6 runs (95 atoms): 990 to 1,668 s each on 4 vCPUs (AMD EPYC, Intel Xeon).", "r²SCAN relaxation of the glass in our DFT code, 6 runs (95 atoms): 172 to 1,456 s each on 16 vCPUs (AMD EPYC, Intel Xeon).", "levels of the glass in our DFT code, once with HSE06 and twice with dielectric-dependent PBE0, 6 runs (95 atoms): 275 to 495 s each on 16 vCPUs (AMD EPYC, Intel Xeon).", "melt and quench of the insulator on the channel with PET-MAD, 10 runs (265 atoms): 951 to 2,254 s each on 16 vCPUs (AMD EPYC, Intel Xeon).", "r²SCAN relaxation of the stack in our DFT code, 10 runs (361 atoms): 263 to 1,034 s each on 16 vCPUs (AMD EPYC, Intel Xeon)."]}